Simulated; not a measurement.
{"formula": "Zn2SnSiP4", "space_group": "I-4", "property": "point defect", "of": {"defect": "Si vacancy"}, "method": {"name": "HSE06 supercell at one k-point, with the atoms held where r²SCAN left them after a search in PBEsol, and corrected for its size", "program": "VASP 6.6.1, with our DFT code for the band gap and the permittivities, and pydefect 0.10.1 for the correction", "known_error": "This sort of defect wasn't checked systematically, but donors' levels deeper than 0.1 eV were 0.3 eV from measured ones on average, and anion vacancies' 0.5 eV."}, "notes": ["The remaining notes are on the crystal's structure and ground state.", "The gap in r²SCAN is typically 20 to 30% too narrow, by our tests."], "caution": "Some of these results are doubtful; see the notes after them.", "structure": {"cell": {"a": 5.512, "c": 10.9}, "sites": [["Zn", "2a", 0, 0, 0], ["Zn", "2c", 0, 0.5, 0.25], ["Sn", "2b", 0, 0, 0.5], ["Si", "2d", 0, 0.5, 0.75], ["P", "8g", 0.2284, 0.2482, 0.8667]], "relaxed_in": "r²SCAN", "starting_structure": "a calculated one from the Open Quantum Materials Database"}, "values": {"host_band_gap_eV": 1.95, "stable_charges": null, "transition_levels": [{"charges": "+2/+1", "above_valence_band_eV": 0.12, "below_conduction_band_eV": 1.83}, {"charges": "+1/0", "above_valence_band_eV": 0.39, "below_conduction_band_eV": 1.56}]}, "ground_state": {"method": "r²SCAN", "program": "our DFT code", "energy_above_hull_meV_per_atom": 9, "magnetic_order": "none"}, "notes_on_the_results": {"notes": ["Charges from +2 to −4 were calculated, in a supercell of 48 atoms whose images lie 10.3 Å apart. There, at one mean-value k-point, away from Γ, VASP relaxed 42 defect structures with PBEsol, and then, with r²SCAN, the best at each charge that the defect held. A relaxation stops, often at its first step in the second functional, once it is predicted to gain under 4 meV more in the first or 8 meV in the second, and that gain is counted. One that runs out of steps may have up to 50 meV left. The size correction (after Kumagai and Oba) uses a static permittivity of 12.1.", "VASP then ran HSE06 on seven of the defect's structures and on the perfect cell, with the atoms held. Those are the states that were stable in r²SCAN or might become so, and the hybrid hasn't tested any other charge. The valence-band top is the perfect cell's highest level, moved by r²SCAN's step from its k-point to the true top, and the gap of 1.9 eV is HSE06's by our DFT code. These values leave out spin–orbit coupling, which narrows the ground state's gap by 0.02 eV.", "A hybrid can put a charge's structures and spins in another order than r²SCAN does, and tends to favour bonds between anions. So any other one that r²SCAN had relaxed was to be repeated too, if by r²SCAN's differences of energy it would come within 0.2 eV of being stable in HSE06, or within 0.8 eV where it has more such bonds than r²SCAN's choice. None came so near.", "The level (+2/+1) lies 0.12 eV above the valence-band top and 1.83 eV below the conduction-band bottom. (+1/0) lies 0.39 eV above the valence-band top and 1.56 eV below the conduction-band bottom.", "At a charge of 0, one P atom nearby moves 2.2 Å, into the empty site, and then has 3 P at 2.21 to 2.25 Å. At a charge of +1, with one unpaired electron and 33% of the atoms' spin on one Sn, one P atom nearby moves 2.2 Å, into the empty site, and then has 3 P at 2.21 to 2.24 Å. At a charge of +2, one P atom nearby moves 2.2 Å, into the empty site, and then has 3 P at 2.21 to 2.25 Å.", "At a charge of −2 or above, the vacancy's holes can bond the anions around it in many ways. So further starting structures brought those anions together, or moved one towards the empty site. The most promising new structures, if any, were also relaxed in r²SCAN, and count where it finds them clearly lower. A still lower one isn't ruled out. That near the valence-band top, and at so high a charge, (+2/+1) may not lie in the gap at all, given the error of the correction for the cell's size.", "At a charge of 0, +1 and +2 it has in effect become P on Si's site beside a vacancy of P. No barrier to that change was calculated, so a plain vacancy may persist, with other levels. Only the nearest neighbours are listed, so longer bonds may be left out.", "Separate calculations, on this crystal or similar ones, suggest that, at a charge of −3 or −4, the vacancy may have a lower structure than this search found, in which an atom of another element has left its own site for the empty one. So the values that this is estimated to change most aren't given, and others may be off by some tenths of an eV. The other values and notes are for the structures that were found, which may persist behind a barrier that wasn't calculated."]}, "run_times": {"this_property": ["Our DFT code, r²SCAN single point (8 atoms, 4×4×4 k-mesh): 6 s on 4 vCPUs (Intel Xeon 6975P-C).", "Our DFT code, HSE06 single point with band energies (8 atoms, 5×5×5 k-mesh, bands at 6 k-points): 51 s on 16 vCPUs (AMD EPYC).", "Our DFT code, r²SCAN single point with band energies (8 atoms, 128 k-points, bands at 4 k-points): 5 s on 4 vCPUs (Intel Xeon 6975P-C).", "Our DFT code, r²SCAN DFPT Γ-point phonons, permittivity and Born charges with their ground state (8 atoms, 5×5×5 k-mesh, further k-points of its own for the field's response): 18 s on 16 vCPUs (AMD EPYC).", "pydefect, finite-size charge corrections, 44 runs: 2 to 3 s each on 4 vCPUs (AMD EPYC), summing to 95 s.", "Its runs, timed or not, include those on the perfect crystal, and the semilocal search for the defect's structures."]}}